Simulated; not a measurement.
{"formula": "Na4Au2SbP", "space_group": "Amm2", "property": "effective masses", "method": {"name": "r²SCAN without spin–orbit coupling or phonons, as the bare bands' conductivity masses, averaged over each edge's carriers at 300 K", "program": "The DFT code and BoltzTraP2 26.3.1", "known_error": "In our tests against HSE06 with spin–orbit coupling, r²SCAN's mean masses were 8% off for the electrons of 12 semiconductors and 13% off for the holes of nine, which were mostly too light."}, "notes": ["A carrier's mass is the harmonic mean over directions.", "The distance to the next band is the least at one k-point, among the states within 0.1 eV of the edge.", "Spin–orbit coupling on its heavy atoms can change the masses markedly.", "Coordinates of k are in the reciprocal axes of the conventional cell.", "The remaining notes are on the crystal's structure and ground state.", "With spin–orbit coupling a gap in r²SCAN is usually too narrow, so it needn't be nearer the real one than the gap without."], "caution": "The crystal's structure or ground state is in some doubt; see the notes after the results.", "structure": {"cell": {"a": 5.776, "b": 8.979, "c": 7.274}, "sites": [["Na", "4d", 0, 0.1743, 0], ["Na", "4e", 0.5, 0.1835, 0.303], ["Au", "4c", 0.2511, 0, 0.6828], ["Sb", "2a", 0, 0, 0.3717], ["P", "2b", 0.5, 0, 0.9456]], "relaxed_in": "r²SCAN", "starting_structure": "a calculated one from the Open Quantum Materials Database"}, "values": {"electron_mass_mₑ": 0.19, "electron_masses_by_direction_mₑ": {"along a": 0.081, "along b": 0.56, "along c": 0.62}, "electron_density_of_states_mass_mₑ": 0.36, "effective_density_of_conduction_states_at_300_K_per_cm3": 5.5e+18, "conduction_bottom_at": "Γ", "distance_to_the_next_conduction_band_eV": 0.36, "hole_mass_mₑ": 0.45, "hole_masses_by_direction_mₑ": {"along a": 0.21, "along b": 0.84, "along c": 1.3}, "hole_density_of_states_mass_mₑ": 0.83, "effective_density_of_valence_states_at_300_K_per_cm3": 1.9e+19, "valence_top_at": "zone-boundary point k = (0, 1, 0)", "distance_to_the_next_valence_band_eV": 0.1}, "ground_state": {"method": "r²SCAN", "program": "dft", "energy_above_hull_meV_per_atom": 10, "magnetic_order": "none"}, "notes_on_the_results": {"notes": ["The remaining notes are on the crystal's structure and ground state.", "Without spin–orbit coupling, a narrow gap in r²SCAN of a compound of Sb, Te, Hg or Tl can be too wide as well as too narrow."]}, "run_times": {"this_property": ["r²SCAN single point with band energies (8 atoms, 144 k-points, bands at 58 k-points): 50 s on 4 vCPUs (Intel Xeon).", "r²SCAN single point with band energies, 5 runs (8 atoms, 144 k-points): from 8 s (bands at 276 k-points) to 29 s (bands at 252 k-points) on 16 vCPUs, summing to 92 s.", "BoltzTraP2, band interpolation and Boltzmann transport (8 atoms, 4 bands, 799 irreducible k-points): 29 s on 4 vCPUs (Intel Xeon).", "Together these used 30 vCPU-minutes."]}}